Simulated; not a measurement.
{"formula": "K3NaU2S6", "space_group": "C2/m", "property": "band gap", "method": {"name": "HSE06, without phonons or spin–orbit coupling", "program": "dft", "known_error": "We have no test on such magnets, and in our tests on four magnetic dioxides of actinides HSE06 missed the measured gap by 0.3 eV on average."}, "notes": ["HSE06 with spin–orbit coupling isn't set up here for magnets.", "Spin–orbit coupling, which is left out, splits a partly filled f shell, and may change this gap markedly.", "Coordinates of k are in the reciprocal axes of the conventional cell.", "The remaining notes are on the crystal's structure and ground state.", "A partly filled 5f shell has several states in r²SCAN, and a calculation can end in one that is up to 0.1 eV per atom above the lowest, with another gap and another ranking of the magnetic orders.", "The ground state's moments on uranium are the spins alone, without the orbital moments that spin–orbit coupling brings. The real moments on uranium, and their order, may be quite different, or they may vanish.", "r²SCAN puts the filled 5f levels of uranium too high and the empty ones too low, which can close a gap, and then makes its magnetic order unreliable.", "The ground state's two gaps alone don't show whether spin–orbit coupling has inverted the bands.", "r²SCAN+rVV10 can give a metal moments that are too large, or that the real one lacks, and can choose the wrong order."], "caution": "Some of these results are doubtful; see the notes after them.", "values": {"band_gap_eV": 2.42, "gap_type": "direct", "valence_top_at": "zone-boundary point k = (0, 1, 0)", "conduction_bottom_at": "zone-boundary point k = (0, 1, 0)", "least_direct_gap_eV": 2.42, "band_gap_with_spin_orbit_eV": null}, "structure": {"cell": {"a": 7.078, "b": 12.249, "c": 7.603, "beta": 107.99}, "sites": [["K", "2a", 0, 0, 0], ["K", "4g", 0, 0.3428, 0], ["Na", "2d", 0, 0.5, 0.5], ["U", "4h", 0, 0.1674, 0.5], ["S", "4i", 0.2115, 0, 0.7028], ["S", "8j", 0.2481, 0.3209, 0.7068]], "relaxed_in": "r²SCAN+rVV10", "starting_structure": "a calculated one from the Alexandria database"}, "ground_state": {"method": "r²SCAN+rVV10", "program": "dft", "energy_above_hull_meV_per_atom": 0, "band_gap_eV": 0.0, "band_gap_with_spin_orbit_eV": 0.12, "magnetic_order": "ferromagnetic", "kind_of_order_is_decided_in_this_method": false}, "notes_on_the_results": {"notes": ["Both edges belong to the majority spin.", "HSE06's state is the lower of two that were found with the d or f orbitals filled differently, by 52 meV per atom.", "The structure was relaxed as a metal's, since r²SCAN+rVV10 leaves it no gap.", "The remaining notes are on the crystal's structure and ground state.", "The magnetic order is undecided, since the lowest states are too close to rank with confidence.", "The magnetic order is in doubt, since the runs that ranked the orders may have filled the orbitals differently.", "The ground state's bands, in r²SCAN+rVV10, touch or overlap only slightly, and that functional can close a real gap."]}, "run_times": {"this_property": ["HSE06 single point with band energies (12 atoms, 63 k-points, bands at 9 k-points, spin-polarised): 13 min on 16 vCPUs (Intel Xeon).", "HSE06 single point with band energies (12 atoms, 63 k-points, bands at 9 k-points, spin-polarised): 34 min on 32 vCPUs (Intel Xeon).", "PBEsol+U single point, 2 runs (12 atoms, 8 k-points, spin-polarised): 22 to 52 s each on 4 vCPUs (Intel Xeon).", "PBEsol+U search for the lowest filling of the orbitals (12 atoms, 8 k-points, spin-polarised, light settings): 3.4 min on 4 vCPUs (Intel Xeon).", "Together these used 22 vCPU-hours."]}}